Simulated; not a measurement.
{"formula": "Os2Si3", "space_group": "Pbcn", "property": "formation and cohesive energy", "units": {"formation energy": "eV per atom", "cohesive energy": "eV per atom"}, "notes": ["These energies are for 0 K, without zero-point motion, and without spin–orbit coupling unless their method names it.", "The starting structure is a calculated one from the Materials Project, with 40 atoms in the primitive cell.", "A method without structure_from relaxed the crystal itself. Its time sums all of its runs on this crystal, with any search of magnetic orders. A method with structure_from starts from that ground state, whose runs its time leaves out, and so does one with relaxed_again_from, which then relaxes the crystal by its own method. Runs on elements and free atoms, which many crystals share, are mostly left out too. Machines differ, so like runs' times can differ severalfold. K-points are counted before symmetry."], "calculated": {"learned potentials": [{"method": "MACE-MPA-0 (a learned potential that was trained on PBE), at its own relaxed structure and not DFT's", "program": "UPET 0.3.1; MACE 0.3.16; ASE 3.30", "values": {"formation energy": -0.432}, "vCPU_hours": 0.31, "longest_run": "The learned potentials MACE-MPA-0, PET-MAD, PET-OMat and PET-OMATPES, relaxation in each (40 atoms): 51 s on 4 vCPUs (AMD EPYC)", "time_is_shared_with": ["PET-MAD", "PET-OMATPES", "PET-OMat"]}, {"method": "PET-MAD (a learned potential that was trained on r²SCAN), at its own relaxed structure and not DFT's", "program": "UPET 0.3.1; MACE 0.3.16; ASE 3.30", "values": {"formation energy": -0.425}, "vCPU_hours": 0.31, "longest_run": "The learned potentials MACE-MPA-0, PET-MAD, PET-OMat and PET-OMATPES, relaxation in each (40 atoms): 51 s on 4 vCPUs (AMD EPYC)", "time_is_shared_with": ["PET-OMATPES", "PET-OMat", "MACE-MPA-0"]}, {"method": "PET-OMat (a learned potential that was trained on PBE), at its own relaxed structure and not DFT's", "program": "UPET 0.3.1; MACE 0.3.16; ASE 3.30", "values": {"formation energy": -0.434}, "vCPU_hours": 0.31, "longest_run": "The learned potentials MACE-MPA-0, PET-MAD, PET-OMat and PET-OMATPES, relaxation in each (40 atoms): 51 s on 4 vCPUs (AMD EPYC)", "time_is_shared_with": ["PET-MAD", "PET-OMATPES", "MACE-MPA-0"]}, {"method": "PET-OMATPES (a learned potential that was trained on r²SCAN), at its own relaxed structure and not DFT's", "program": "UPET 0.3.1; MACE 0.3.16; ASE 3.30", "values": {"formation energy": -0.448}, "vCPU_hours": 0.31, "longest_run": "The learned potentials MACE-MPA-0, PET-MAD, PET-OMat and PET-OMATPES, relaxation in each (40 atoms): 51 s on 4 vCPUs (AMD EPYC)", "time_is_shared_with": ["PET-MAD", "PET-OMat", "MACE-MPA-0"]}], "the local density approximation": [{"method": "LDA", "program": "our DFT code", "notes": ["Its PAW files were made for PBE, and in tests two programs' LDA formation energies typically differed by 0.01 eV per atom, and by 0.02 in oxides."], "values": {"formation energy": -0.498}, "vCPU_hours": 0.54, "longest_run": "Our DFT code, LDA single point (40 atoms, 16 k-points, spin-polarised): 94 s on 4 vCPUs (Intel Xeon)"}], "GGAs": [{"method": "AM05", "program": "VASP 6.6.1", "values": {"formation energy": -0.525}}, {"method": "BLYP", "program": "our DFT code", "values": {"formation energy": -0.246}, "vCPU_hours": 0.53, "longest_run": "Our DFT code, BLYP single point (40 atoms, 16 k-points, spin-polarised): 1.8 min on 4 vCPUs (Intel Xeon)"}, {"method": "PBE", "program": "VASP 6.6.1", "values": {"formation energy": -0.437}}, {"method": "PBE", "program": "our DFT code", "values": {"formation energy": -0.435}, "vCPU_hours": 0.63, "longest_run": "Our DFT code, PBE single point (40 atoms, 16 k-points, spin-polarised): 1.7 min on 4 vCPUs (Intel Xeon)"}, {"method": "PBEsol", "program": "our DFT code", "values": {"formation energy": -0.499}, "vCPU_hours": 0.54, "longest_run": "Our DFT code, PBEsol single point (40 atoms, 16 k-points, spin-polarised): 1.7 min on 4 vCPUs (Intel Xeon)"}, {"method": "PBEsol", "program": "VASP 6.6.1", "values": {"formation energy": -0.502}}, {"method": "revPBE", "program": "our DFT code", "values": {"formation energy": -0.42}, "vCPU_hours": 0.52, "longest_run": "Our DFT code, revPBE single point (40 atoms, 16 k-points, spin-polarised): 1.7 min on 4 vCPUs (Intel Xeon)"}, {"method": "RPBE", "program": "our DFT code", "values": {"formation energy": -0.413}, "vCPU_hours": 0.49, "longest_run": "Our DFT code, RPBE single point (40 atoms, 16 k-points, spin-polarised): 1.7 min on 4 vCPUs (Intel Xeon)"}], "GGAs with dispersion forces": [{"method": "BEEF-vdW", "program": "VASP 6.6.1", "values": {"formation energy": -0.406}}, {"method": "optB86b-vdW", "program": "VASP 6.6.1", "values": {"formation energy": -0.412}}, {"method": "optB88-vdW", "program": "VASP 6.6.1", "values": {"formation energy": -0.343}}, {"method": "PBE+D3", "program": "our DFT code", "values": {"formation energy": -0.51}, "vCPU_hours": 0.69, "longest_run": "Our DFT code, PBE+D3 single point (40 atoms, 16 k-points, spin-polarised): 1.7 min on 4 vCPUs (Intel Xeon)"}, {"method": "rev-vdW-DF2", "program": "VASP 6.6.1", "values": {"formation energy": -0.413}}, {"method": "revPBE+D3", "program": "our DFT code", "values": {"formation energy": -0.572}, "vCPU_hours": 0.51, "longest_run": "Our DFT code, revPBE+D3 single point (40 atoms, 16 k-points, spin-polarised): 95 s on 4 vCPUs (Intel Xeon)"}, {"method": "rVV10", "program": "VASP 6.6.1", "values": {"formation energy": -0.306}}, {"method": "vdW-DF-cx", "program": "VASP 6.6.1", "values": {"formation energy": -0.449}}, {"method": "vdW-DF2", "program": "VASP 6.6.1", "values": {"formation energy": -0.153}}, {"method": "vdW-DF3-opt2", "program": "VASP 6.6.1", "values": {"formation energy": -0.419}}, {"method": "BEEF-vdW, with its ensemble's spread", "program": "VASP 6.6.1", "relaxed_again_from": "r²SCAN", "uncertainty_of_the_calculation": {"formation energy": 0.15}, "values": {"formation energy": -0.406}}], "meta-GGAs": [{"method": "LAK", "program": "VASP 6.6.1", "values": {"formation energy": -0.376}}, {"method": "MS2", "program": "VASP 6.6.1", "values": {"formation energy": -0.284}}, {"method": "OFR2", "program": "VASP 6.6.1", "notes": ["In our tests this functional took one or more elements, which it isn't run on, to energies that seem too low by over 0.1 eV per atom. A compound could do the same."], "values": {"formation energy": -0.407}}, {"method": "revTPSS", "program": "VASP 6.6.1", "notes": ["In our tests this functional took one or more elements, which it isn't run on, to energies that seem too low by over 0.1 eV per atom. A compound could do the same."], "values": {"formation energy": -0.514}}, {"method": "r²SCAN", "program": "our DFT code", "values": {"formation energy": -0.449, "cohesive energy": 6.5}, "vCPU_hours": 0.74, "longest_run": "Our DFT code, r²SCAN single point (40 atoms, 16 k-points, spin-polarised): 2.0 min on 4 vCPUs (Intel Xeon)"}, {"method": "r²SCAN", "program": "VASP 6.6.1", "values": {"formation energy": -0.447, "cohesive energy": 6.46}}, {"method": "r²SCAN", "program": "ABINIT 10.8.3", "values": {"formation energy": -0.462}}, {"method": "r²SCAN+D3", "program": "our DFT code", "values": {"formation energy": -0.485}, "vCPU_hours": 0.85, "longest_run": "Our DFT code, r²SCAN+D3 single point (40 atoms, 16 k-points, spin-polarised): 2.0 min on 4 vCPUs (Intel Xeon)"}, {"method": "r²SCAN+D4", "program": "our DFT code", "values": {"formation energy": -0.474}, "vCPU_hours": 0.75, "longest_run": "Our DFT code, r²SCAN+D4 single point (40 atoms, 16 k-points, spin-polarised): 2.0 min on 4 vCPUs (Intel Xeon)"}, {"method": "r²SCAN+rVV10", "program": "our DFT code", "values": {"formation energy": -0.446, "cohesive energy": 6.77}, "vCPU_hours": 0.69, "longest_run": "Our DFT code, r²SCAN+rVV10 single point with band energies (40 atoms, 54 k-points, bands at 69 k-points): 41 s on 16 vCPUs (AMD EPYC)"}, {"method": "r²SCAN-L", "program": "VASP 6.6.1", "notes": ["In our tests this functional took one or more elements, which it isn't run on, to energies that seem too low by over 0.1 eV per atom. A compound could do the same."], "values": {"formation energy": -0.335}}, {"method": "SCAN", "program": "VASP 6.6.1", "values": {"formation energy": -0.45}}, {"method": "r²SCAN+rVV10, corrected for spin–orbit coupling", "program": "our DFT code", "structure_from": "r²SCAN+rVV10", "spin_orbit_shift_from": {"formation energy": "r²SCAN+rVV10+SOC in our DFT code", "cohesive energy": "r²SCAN+rVV10+SOC in our DFT code"}, "values": {"formation energy": -0.417, "cohesive energy": 6.6}, "vCPU_hours": 0.16, "longest_run": "Our DFT code, r²SCAN+rVV10+SOC single point with band energies (40 atoms, 24 k-points, bands at 13 k-points): 36 s on 16 vCPUs (AMD EPYC)"}, {"method": "r²SCAN, corrected for spin–orbit coupling", "program": "our DFT code", "structure_from": "r²SCAN", "spin_orbit_shift_from": {"formation energy": "r²SCAN+SOC in our DFT code", "cohesive energy": "r²SCAN+SOC in our DFT code"}, "values": {"formation energy": -0.42, "cohesive energy": 6.33}, "vCPU_hours": 0.2, "longest_run": "Our DFT code, r²SCAN+SOC single point with band energies (40 atoms, 24 k-points, bands at 13 k-points): 46 s on 16 vCPUs (AMD EPYC)"}], "hybrid functionals": [{"method": "B3LYP", "program": "our DFT code", "values": {"formation energy": -0.392}, "vCPU_hours": 4.0, "longest_run": "Our DFT code, B3LYP single point (40 atoms, 8 k-points, spin-polarised): 5.4 min on 16 vCPUs (AMD EPYC)"}, {"method": "HSE06", "program": "our DFT code", "values": {"formation energy": -0.57}, "vCPU_hours": 4.4, "longest_run": "Our DFT code, HSE06 single point (40 atoms, 8 k-points, spin-polarised): 4.7 min on 16 vCPUs (AMD EPYC)"}, {"method": "HSE06", "program": "VASP 6.6.1", "values": {"formation energy": -0.587}}, {"method": "HSE06+D3", "program": "our DFT code", "values": {"formation energy": -0.651}, "vCPU_hours": 5.1, "longest_run": "Our DFT code, HSE06+D3 single point (40 atoms, 18 k-points, spin-polarised): 3.9 min on 32 vCPUs (AMD EPYC)"}, {"method": "HSEsol", "program": "our DFT code", "values": {"formation energy": -0.605}, "vCPU_hours": 8.1, "longest_run": "Our DFT code, HSEsol relaxation (40 atoms, 8 k-points, 7 steps): 10 min on 16 vCPUs (AMD EPYC)"}, {"method": "PBE0", "program": "our DFT code", "values": {"formation energy": -0.596}, "vCPU_hours": 4.6, "longest_run": "Our DFT code, PBE0 single point (40 atoms, 8 k-points, spin-polarised): 6.6 min on 16 vCPUs (AMD EPYC)"}, {"method": "r²SCAN0", "program": "our DFT code", "values": {"formation energy": -0.637}, "vCPU_hours": 4.0, "longest_run": "Our DFT code, r²SCAN0 single point (40 atoms, 8 k-points, spin-polarised): 4.9 min on 16 vCPUs (AMD EPYC)"}, {"method": "r²SCANh", "program": "our DFT code", "values": {"formation energy": -0.523}, "vCPU_hours": 5.2, "longest_run": "Our DFT code, r²SCANh single point (40 atoms, 8 k-points, spin-polarised): 8.6 min on 16 vCPUs (AMD EPYC)"}, {"method": "HSE06, corrected for spin–orbit coupling", "program": "our DFT code", "structure_from": "HSE06", "spin_orbit_shift_from": {"formation energy": "r²SCAN+SOC in our DFT code"}, "values": {"formation energy": -0.542}, "vCPU_hours": 1.4, "longest_run": "Our DFT code, HSE06+SOC single point (40 atoms, 12 k-points): 2.2 min on 32 vCPUs (AMD EPYC)"}], "the RPA": [{"method": "RPA", "program": "VASP 6.6.1", "structure_from": "r²SCAN", "uncertainty_of_the_calculation": {"formation energy": 0.03, "cohesive energy": 0.25}, "notes": ["The RPA's orbitals, r²SCAN's and not PBEsol's, were chosen here partly because they matched measured energies and volumes slightly better, in tests that may have included this crystal."], "values": {"formation energy": -0.4, "cohesive energy": 6.55}}]}, "without_a_value": [{"methods": ["AFQMC on cohesion, on r²SCAN in our DFT code"], "why": "Our set-up doesn't run it: Its cell has over 96 electrons to be walked, which is too many for the memory that a run is given here, in the larger basis that a cohesive energy needs."}, {"methods": ["diffusion Monte Carlo on cohesion, on r²SCAN in our DFT code"], "why": "Our set-up doesn't run it: This tool has no energy for a free atom of Os."}]}